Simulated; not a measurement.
{"material": "MoSi₂ on Cd₂SeTe(110)", "family": "semiconductors under one contact", "design": {"semiconductor": "Cd2SeTe", "face": "(110)", "contact": "MoSi2"}, "name": "MoSi₂ on Cd₂SeTe(110)", "semiconductor": "Cd2SeTe", "semiconductor_face": "(110)", "contact": "MoSi2", "contact_structure": "MoSi₂ type", "contact_space_group": "I4/mmm", "spin": "none, so any magnetic order is left out", "terminating_element": null, "segregated_element": null, "method": "Periodic cells of alternating semiconductor and contact, each with two interfaces and its own orientation of the contact, which takes the strain. The learned potential PET-MAD chose each cell's endings and arrangement. Our DFT code then relaxed all but the semiconductor's middle in r²SCAN (PAW, 480 eV). A barrier joins r²SCAN's Fermi level to the bulk's HSE06 band edges through the electrostatic potential in that middle, with spin–orbit coupling in the valence edge. It and the interface energy are means of the cell's two interfaces. The interface energy is against the bulk semiconductor and the strained contact, whose strain energy is the learned potential's, at the chemical potentials given, which are in the middle of any range that is left free, and against the pure element for any added atoms. That with no reservoir has each cell at the potentials that favour it least, of those that the two crystals allow with the difference between the two mixed elements held as given. A relaxation has settled once its forces are under 0.12 eV/Å and the next step promises under 0.03 eV, or once they are under 0.35 eV/Å and two steps have gained under 0.03 eV.", "check_against_measurements": {"summary": "The calculated electron barriers were compared with 84 published values, for cleanly laid metals and a few silicides on 16 semiconductors, and their difference between two semiconductors under one contact was 0.42 eV off (root mean square), or 0.38 eV without two partly finished cases. Diamond, SiC, GaN and ZnO were then set aside, as their barriers had been 0.6 to 1.2 eV off in separate checks of changing the contact, and on the other eleven it was 0.30 eV off, against 0.58 eV for predicting none, with barriers that were 0.16 eV too low on average, and nearly 0.4 eV on ZnS, ZnTe and CdTe. The difference between two contacts on one III–V crystal was worse than predicting none, and so was that between two nitrides or other such compounds on Si or Ge. On Ge, counting a later comparison, six of the seven contacts that were calculated under 0.35 eV measure 0.49 to 0.60. The ordered alloys, InAs, GaSb, AlSb, AlP, BP, BAs, BeTe, CdSe, the polar faces of CdS, compound contacts on any of these but Si and Ge, hole barriers, interface energies and the effect of changing the face are unchecked.", "properties": {"electron barrier": {"bar": "missed, with an error in a change of 0.42 eV, against a bar of 0.40 and 1.50 for predicting no change, once two partly finished cases are counted", "least_change_taken_as_resolved": "0.45 eV"}}, "failed": {"a barrier's change between two contacts on one III–V crystal": "an error in a change of 0.22 eV, against a bar of 0.40 and 0.17 for predicting no change", "a barrier's change between two nitrides or other such compounds on Si or Ge": "an error in a change of 0.36 eV, against a bar of 0.40 and 0.26 for predicting no change"}}, "notes": ["every interface is clean and at 0 K; the search lets the outer 3 to 4 Å of each crystal mix, which for a reactive metal can take up most or all of the contact, as that may be only 11 Å thick", "the search is short and can miss the lowest arrangement, and the barriers have no image lowering or band bending", "the k-mesh is shifted to leave out the zone's centre, so states at a band's very edge aren't sampled; a negative barrier means that the Fermi level lies in the band, and its size is rough", "VASP supplied the band edges' small steps from the k-mesh to the true extrema, and the spin–orbit shift", "the two mixed elements' chemical potentials differ as the energies of formation of CdSe and CdTe do, or as nearly as the contact allows", "Cd₂SeTe is an ordered crystal, which stands for the alloy with equal parts", "a parent compound's calculated gap is 0.2 to 0.4 eV too narrow, so this crystal's is probably narrower than the real alloy's"], "caution": "Some of these results are doubtful; see the notes after them.", "electron_barrier_eV": -0.07, "hole_barrier_eV": 1.16, "hse06_band_gap_eV": 1.1, "interface_energy_J_per_m2": 1.77, "interface_energy_with_no_reservoir_J_per_m2": 2.11, "values_are": "means over the cells", "cells_without_a_result": 0, "barrier_standard_error_eV": 0.1, "barrier_standard_error_is": "from these cells' scatter", "chemical_potentials_against_the_elements_eV": {"Cd": -0.55, "Se": -0.95, "Te": -0.55, "Mo": -0.71, "Si": -0.35}, "cells": [{"contact_face": "(001)", "contact_strains_percent": [5.4, -1.2], "area_angstrom2": 85.4, "formula": "Cd28Mo32Se18Si62Te15", "electron_barrier_eV": -0.25, "hole_barrier_eV": 1.34, "interface_energy_J_per_m2": 1.96, "rough_electron_barriers_at_the_semiconductors_upper_and_lower_faces_from_the_field_in_its_middle_eV": [-0.19, -0.31], "k_mesh": [4, 2, 1], "largest_force_eV_per_angstrom": 0.09, "relaxation_settled": true, "thickest_mixed_layer_angstrom": 0.0, "contact_atoms": 94, "contact_atoms_over_3.6_angstrom_from_the_semiconductors": 70, "structure_from_the_learned_potential": {"lattice_angstrom": [[0.0, 6.324, 0.0], [-13.502, 0.0, 0.0], [-3.002, 1.488, 38.59]], "species": ["Si", "Si", "Si", "Si", "Si", "Si", "Si", "Si", "Mo", "Mo", "Mo", "Mo", "Mo", "Mo", "Mo", "Mo", "Si", "Si", "Si", "Si", "Si", "Si", "Si", "Se", "Se", "Cd", "Se", "Te", "Te", "Cd", "Te", "Cd", "Cd", "Se", "Cd", "Se", "Cd", "Se", "Cd", "Cd", "Te", "Cd", "Te", "Cd", "Te", "Se", "Cd", "Se", "Cd", "Se", "Cd", "Cd", "Te", "Cd", "Te", "Cd", "Te", "Se", "Cd", "Se", "Cd", "Se", "Cd", "Cd", "Te", "Cd", "Te", "Cd", "Te", "Se", "Cd", "Se", "Cd", "Se", "Cd", "Cd", "Cd", "Cd", "Te", "Te", "Te", "Se", "Se", "Se", "Si", "Si", "Si", "Si", "Si", "Si", "Si", "Mo", "Mo", "Mo", "Mo", "Mo", "Mo", "Mo", "Mo", "Si", "Si", "Si", "Si", "Si", "Si", "Si", "Si", "Si", "Si", "Si", "Si", "Si", "Si", "Si", "Si", "Mo", "Mo", "Mo", "Mo", "Mo", "Mo", "Mo", "Mo", "Si", "Si", "Si", "Si", "Si", "Si", "Si", "Si", "Si", "Si", "Si", "Si", "Si", "Si", "Si", "Si", "Mo", "Mo", "Mo", "Mo", "Mo", "Mo", "Mo", "Mo", "Si", "Si", "Si", "Si", "Si", "Si", "Si", "Si"], "cartesian_positions_angstrom": [[-0.196, 1.677, -14.981], [-0.19, 4.826, -14.978], [-3.618, 1.668, -14.947], [-10.262, 1.673, -14.957], [-10.313, 4.831, -14.942], [-3.566, 4.826, -14.917], [-6.954, 1.668, -14.905], [-6.957, 4.832, -14.766], [-12.013, 0.104, -13.723], [-12.027, 3.237, -13.723], [-1.851, 0.092, -13.68], [-5.221, 3.23, -13.633], [-5.24, 0.102, -13.631], [-1.854, 3.246, -13.649], [-8.674, 3.232, -13.631], [-8.678, 0.112, -13.623], [-6.953, 1.666, -12.464], [-3.545, 1.64, -12.481], [-10.4, 1.678, -12.471], [-0.14, 1.616, -12.468], [-0.128, 4.896, -12.465], [-10.632, 4.834, -12.452], [-3.29, 4.864, -12.421], [-5.323, 4.849, -11.429], [-8.63, 4.857, -11.419], [-1.823, 3.039, -10.728], [-13.223, 4.512, -10.22], [-6.846, 1.704, -9.446], [-11.137, 1.719, -9.299], [-4.834, 6.226, -8.874], [-2.424, 1.385, -8.68], [-13.38, 0.224, -8.59], [-9.022, 0.035, -8.761], [-8.959, 4.689, -6.749], [-11.204, 3.17, -6.85], [-4.603, 4.686, -6.757], [-6.784, 3.092, -6.896], [0.057, 4.692, -6.633], [-2.26, 3.382, -6.661], [-9.002, 6.213, -4.5], [-11.252, 1.58, -4.5], [-4.501, 6.213, -4.5], [-6.751, 1.58, -4.5], [0.0, 6.213, -4.5], [-2.25, 1.58, -4.5], [-9.002, 4.744, -2.25], [-11.252, 3.273, -2.25], [-4.501, 4.744, -2.25], [-6.751, 3.273, -2.25], [0.0, 4.744, -2.25], [-2.25, 3.273, -2.25], [-9.002, 6.213, 0.0], [-11.252, 1.58, 0.0], [-4.501, 6.213, 0.0], [-6.751, 1.58, 0.0], [0.0, 6.213, 0.0], [-2.25, 1.58, 0.0], [-9.002, 4.744, 2.25], [-11.252, 3.273, 2.25], [-4.501, 4.744, 2.25], [-6.751, 3.273, 2.25], [0.0, 4.744, 2.25], [-2.25, 3.273, 2.25], [-9.002, 6.213, 4.5], [-11.252, 1.58, 4.5], [-4.501, 6.213, 4.5], [-6.751, 1.58, 4.5], [0.0, 6.213, 4.5], [-2.25, 1.58, 4.5], [-9.04, 4.65, 6.695], [-11.281, 3.15, 6.858], [-4.492, 4.743, 6.653], [-6.717, 3.225, 6.801], [0.002, 4.633, 6.679], [-2.281, 3.192, 6.848], [-9.025, 0.128, 8.572], [-4.514, 0.296, 8.654], [-13.434, -0.117, 8.739], [-6.849, 1.721, 9.191], [-11.295, 1.6, 9.275], [-2.061, 1.595, 9.268], [-4.128, 4.389, 10.04], [-10.027, 4.75, 11.167], [-0.11, 4.746, 11.215], [-2.409, 4.734, 11.68], [-7.987, 4.722, 12.135], [-1.62, 1.588, 12.141], [-4.898, 1.582, 12.167], [-11.608, 1.581, 12.147], [-8.174, 1.581, 12.164], [-4.912, 4.714, 12.213], [-13.349, 0.053, 13.297], [-13.338, 3.104, 13.314], [-9.903, 0.02, 13.322], [-9.902, 3.135, 13.328], [-6.548, -0.006, 13.372], [-6.549, 3.146, 13.403], [-3.238, 0.013, 13.392], [-3.226, 3.125, 13.425], [-11.632, 4.743, 14.44], [-1.513, 4.741, 14.524], [-11.632, 1.576, 14.596], [-8.249, 4.74, 14.637], [-1.452, 1.574, 14.631], [-8.301, 1.572, 14.647], [-4.889, 1.568, 14.675], [-4.884, 4.737, 14.703], [-6.578, -0.005, 15.946], [-3.171, -0.012, 15.931], [-13.31, -0.024, 15.873], [-9.967, -0.015, 15.898], [-6.577, 3.152, 15.95], [-3.169, 3.162, 15.939], [-13.309, 3.177, 15.874], [-9.968, 3.168, 15.895], [-8.265, 4.739, 17.214], [-4.886, 4.738, 17.231], [-1.495, 4.74, 17.195], [-11.629, 4.74, 17.175], [-8.261, 1.575, 17.22], [-4.889, 1.574, 17.232], [-1.498, 1.575, 17.207], [-11.627, 1.577, 17.195], [-6.578, -0.003, 18.499], [-3.185, -0.003, 18.48], [-13.31, -0.003, 18.461], [-9.952, -0.003, 18.486], [-6.579, 3.156, 18.498], [-3.185, 3.156, 18.482], [-13.309, 3.158, 18.46], [-9.952, 3.158, 18.476], [-8.268, 4.739, 19.817], [-4.886, 4.738, 19.804], [-1.495, 4.738, 19.782], [-11.629, 4.739, 19.792], [-8.269, 1.577, 19.817], [-4.886, 1.577, 19.802], [-1.494, 1.578, 19.786], [-11.628, 1.578, 19.802], [-9.95, 3.159, 21.094], [-6.574, 3.158, 21.084], [-3.196, 3.158, 21.06], [-13.314, 3.16, 21.061], [-9.95, -0.004, 21.107], [-6.579, -0.005, 21.09], [-3.194, -0.006, 21.064], [-13.31, -0.004, 21.068], [-8.281, 4.748, 22.396], [-4.888, 4.742, 22.35], [-1.494, 4.739, 22.336], [-11.616, 4.747, 22.383], [-8.283, 1.567, 22.393], [-4.888, 1.573, 22.351], [-1.494, 1.578, 22.331], [-11.618, 1.571, 22.386]]}, "structure_relaxed_in_r2scan": {"lattice_angstrom": [[0.0, 6.324, 0.0], [-13.502, 0.0, 0.0], [-2.963, 1.474, 38.565]], "species": ["Si", "Si", "Si", "Si", "Si", "Si", "Si", "Si", "Mo", "Mo", "Mo", "Mo", "Mo", "Mo", "Mo", "Mo", "Si", "Si", "Si", "Si", "Si", "Si", "Si", "Se", "Se", "Cd", "Se", "Te", "Te", "Cd", "Te", "Cd", "Cd", "Se", "Cd", "Se", "Cd", "Se", "Cd", "Cd", "Te", "Cd", "Te", "Cd", "Te", "Se", "Cd", "Se", "Cd", "Se", "Cd", "Cd", "Te", "Cd", "Te", "Cd", "Te", "Se", "Cd", "Se", "Cd", "Se", "Cd", "Cd", "Te", "Cd", "Te", "Cd", "Te", "Se", "Cd", "Se", "Cd", "Se", "Cd", "Cd", "Cd", "Cd", "Te", "Te", "Te", "Se", "Se", "Se", "Si", "Si", "Si", "Si", "Si", "Si", "Si", "Mo", "Mo", "Mo", "Mo", "Mo", "Mo", "Mo", "Mo", "Si", "Si", "Si", "Si", "Si", "Si", "Si", "Si", "Si", "Si", "Si", "Si", "Si", "Si", "Si", "Si", "Mo", "Mo", "Mo", "Mo", "Mo", "Mo", "Mo", "Mo", "Si", "Si", "Si", "Si", "Si", "Si", "Si", "Si", "Si", "Si", "Si", "Si", "Si", "Si", "Si", "Si", "Mo", "Mo", "Mo", "Mo", "Mo", "Mo", "Mo", "Mo", "Si", "Si", "Si", "Si", "Si", "Si", "Si", "Si"], "cartesian_positions_angstrom": [[-0.242, 1.692, -14.921], [-0.226, 4.836, -14.948], [-3.648, 1.69, -14.886], [-10.289, 1.685, -14.902], [-10.346, 4.844, -14.882], [-3.588, 4.842, -14.869], [-6.968, 1.683, -14.881], [-6.982, 4.848, -14.751], [-12.042, 0.122, -13.671], [-12.047, 3.243, -13.673], [-1.876, 0.104, -13.616], [-5.257, 3.27, -13.59], [-5.278, 0.096, -13.58], [-1.885, 3.272, -13.608], [-8.697, 3.248, -13.559], [-8.707, 0.121, -13.569], [-6.968, 1.686, -12.452], [-3.59, 1.65, -12.458], [-10.463, 1.68, -12.42], [-0.197, 1.637, -12.421], [-0.112, 4.901, -12.425], [-10.731, 4.855, -12.376], [-3.273, 4.891, -12.334], [-5.358, 4.843, -11.447], [-8.682, 4.875, -11.424], [-1.948, 2.916, -10.697], [-13.309, 4.464, -10.195], [-6.778, 1.68, -9.471], [-11.034, 1.742, -9.375], [-4.757, 6.181, -8.906], [-2.358, 1.337, -8.535], [-13.294, 0.256, -8.704], [-8.964, -0.01, -8.799], [-8.938, 4.681, -6.74], [-11.189, 3.169, -6.878], [-4.584, 4.674, -6.733], [-6.763, 3.097, -6.908], [0.114, 4.723, -6.644], [-2.204, 3.438, -6.652], [-9.002, 6.213, -4.5], [-11.252, 1.58, -4.5], [-4.501, 6.213, -4.5], [-6.751, 1.58, -4.5], [0.0, 6.213, -4.5], [-2.25, 1.58, -4.5], [-9.002, 4.744, -2.25], [-11.252, 3.273, -2.25], [-4.501, 4.744, -2.25], [-6.751, 3.273, -2.25], [0.0, 4.744, -2.25], [-2.25, 3.273, -2.25], [-9.002, 6.213, 0.0], [-11.252, 1.58, 0.0], [-4.501, 6.213, 0.0], [-6.751, 1.58, 0.0], [0.0, 6.213, 0.0], [-2.25, 1.58, 0.0], [-9.002, 4.744, 2.25], [-11.252, 3.273, 2.25], [-4.501, 4.744, 2.25], [-6.751, 3.273, 2.25], [0.0, 4.744, 2.25], [-2.25, 3.273, 2.25], [-9.002, 6.213, 4.5], [-11.252, 1.58, 4.5], [-4.501, 6.213, 4.5], [-6.751, 1.58, 4.5], [0.0, 6.213, 4.5], [-2.25, 1.58, 4.5], [-9.063, 4.631, 6.667], [-11.301, 3.149, 6.872], [-4.514, 4.746, 6.646], [-6.727, 3.245, 6.802], [-0.013, 4.627, 6.664], [-2.312, 3.209, 6.85], [-9.062, 0.09, 8.562], [-4.544, 0.305, 8.712], [-13.478, -0.121, 8.737], [-6.907, 1.702, 9.162], [-11.326, 1.582, 9.294], [-2.092, 1.609, 9.24], [-4.122, 4.366, 10.035], [-9.959, 4.747, 11.225], [-0.083, 4.749, 11.262], [-2.423, 4.747, 11.688], [-7.831, 4.722, 12.029], [-1.646, 1.593, 12.146], [-4.967, 1.568, 12.082], [-11.598, 1.594, 12.154], [-8.087, 1.58, 12.151], [-4.919, 4.737, 12.201], [-13.343, 0.057, 13.292], [-13.329, 3.116, 13.304], [-9.899, 0.025, 13.306], [-9.894, 3.136, 13.309], [-6.534, -0.011, 13.368], [-6.522, 3.152, 13.395], [-3.227, 0.023, 13.377], [-3.214, 3.134, 13.408], [-11.617, 4.746, 14.455], [-1.512, 4.747, 14.525], [-11.617, 1.585, 14.6], [-8.224, 4.742, 14.594], [-1.44, 1.585, 14.619], [-8.281, 1.575, 14.625], [-4.893, 1.563, 14.644], [-4.869, 4.741, 14.699], [-6.569, -0.007, 15.948], [-3.164, -0.01, 15.944], [-13.305, -0.022, 15.89], [-9.946, -0.017, 15.902], [-6.57, 3.16, 15.952], [-3.162, 3.169, 15.95], [-13.304, 3.183, 15.891], [-9.944, 3.175, 15.902], [-8.265, 4.741, 17.206], [-4.879, 4.74, 17.236], [-1.474, 4.742, 17.188], [-11.621, 4.744, 17.165], [-8.256, 1.576, 17.212], [-4.875, 1.578, 17.228], [-1.489, 1.577, 17.2], [-11.62, 1.577, 17.195], [-6.572, -0.0, 18.49], [-3.178, 0.002, 18.473], [-13.296, 0.0, 18.46], [-9.943, 0.0, 18.476], [-6.571, 3.155, 18.491], [-3.18, 3.155, 18.478], [-13.296, 3.156, 18.458], [-9.944, 3.156, 18.471], [-8.259, 4.736, 19.832], [-4.88, 4.738, 19.826], [-1.485, 4.736, 19.8], [-11.618, 4.737, 19.812], [-8.261, 1.581, 19.834], [-4.879, 1.58, 19.819], [-1.486, 1.58, 19.807], [-11.618, 1.582, 19.817], [-9.944, 3.16, 21.098], [-6.564, 3.158, 21.102], [-3.179, 3.159, 21.077], [-13.304, 3.162, 21.08], [-9.944, -0.005, 21.127], [-6.58, -0.002, 21.104], [-3.185, -0.004, 21.071], [-13.292, -0.006, 21.089], [-8.263, 4.755, 22.398], [-4.88, 4.744, 22.362], [-1.485, 4.739, 22.344], [-11.615, 4.75, 22.39], [-8.262, 1.562, 22.399], [-4.877, 1.573, 22.363], [-1.487, 1.576, 22.34], [-11.618, 1.568, 22.39]]}}, {"contact_face": "(112)", "contact_strains_percent": [5.5, -1.1], "area_angstrom2": 85.4, "formula": "Cd37Mo24Se18Si47Te21", "electron_barrier_eV": 0.11, "hole_barrier_eV": 0.98, "interface_energy_J_per_m2": 1.88, "rough_electron_barriers_at_the_semiconductors_upper_and_lower_faces_from_the_field_in_its_middle_eV": [0.05, 0.18], "k_mesh": [4, 2, 1], "largest_force_eV_per_angstrom": 0.084, "relaxation_settled": true, "thickest_mixed_layer_angstrom": 0.0, "contact_atoms": 71, "contact_atoms_over_3.6_angstrom_from_the_semiconductors": 42, "structure_from_the_learned_potential": {"lattice_angstrom": [[0.0, 6.324, 0.0], [-13.502, 0.0, 0.0], [1.641, 1.137, 40.96]], "species": ["Si", "Si", "Si", "Si", "Mo", "Mo", "Mo", "Mo", "Si", "Si", "Si", "Si", "Si", "Si", "Si", "Si", "Mo", "Mo", "Mo", "Mo", "Si", "Si", "Si", "Cd", "Te", "Te", "Te", "Cd", "Se", "Se", "Cd", "Cd", "Cd", "Se", "Te", "Te", "Te", "Cd", "Cd", "Cd", "Se", "Cd", "Se", "Cd", "Se", "Cd", "Cd", "Te", "Cd", "Te", "Cd", "Te", "Se", "Cd", "Se", "Cd", "Se", "Cd", "Cd", "Te", "Cd", "Te", "Cd", "Te", "Se", "Cd", "Se", "Cd", "Se", "Cd", "Cd", "Te", "Cd", "Te", "Cd", "Te", "Se", "Cd", "Se", "Cd", "Se", "Cd", "Cd", "Te", "Cd", "Cd", "Te", "Te", "Cd", "Se", "Cd", "Se", "Se", "Cd", "Cd", "Te", "Cd", "Te", "Te", "Si", "Si", "Si", "Si", "Mo", "Mo", "Mo", "Mo", "Si", "Si", "Si", "Si", "Si", "Si", "Si", "Si", "Mo", "Mo", "Mo", "Mo", "Si", "Si", "Si", "Si", "Si", "Si", "Si", "Si", "Mo", "Mo", "Mo", "Mo", "Si", "Si", "Si", "Si", "Si", "Si", "Si", "Si", "Mo", "Mo", "Mo", "Mo", "Si", "Si", "Si", "Si"], "cartesian_positions_angstrom": [[-10.916, 3.704, -18.08], [-7.525, 0.542, -18.077], [-0.797, 0.539, -18.032], [-4.128, 3.711, -18.034], [-3.276, 1.315, -17.488], [-10.037, 1.315, -17.446], [-13.451, 4.505, -17.428], [-6.687, 4.502, -17.433], [-12.568, 2.144, -16.797], [-5.724, 2.103, -16.789], [-9.173, 5.291, -16.752], [-2.37, 5.33, -16.574], [-1.681, 2.893, -16.273], [-11.663, 6.065, -16.266], [-8.37, 2.935, -16.263], [-4.929, 6.04, -16.264], [-10.888, 3.68, -15.59], [-7.458, 0.599, -15.547], [-4.147, 3.673, -15.511], [-0.587, 0.612, -15.502], [-6.431, 4.714, -14.889], [-9.739, 1.53, -14.887], [-13.004, 4.787, -14.824], [-9.175, 5.197, -13.778], [-2.491, 1.989, -13.76], [-6.146, 2.286, -13.744], [-12.121, 1.799, -13.707], [-3.856, 5.743, -13.526], [-0.047, 4.963, -11.374], [-9.093, 4.616, -11.205], [-2.105, 3.353, -11.184], [-11.521, 3.344, -11.169], [-6.708, 3.41, -11.117], [-4.42, 4.811, -11.092], [-6.762, 1.563, -9.03], [-2.194, 1.611, -9.003], [-11.296, 1.562, -9.034], [-0.015, 6.126, -9.011], [-9.039, 6.224, -9.021], [-4.446, -0.028, -8.868], [-9.016, 4.751, -6.771], [-11.246, 3.241, -6.763], [-4.51, 4.72, -6.722], [-6.781, 3.258, -6.754], [0.011, 4.73, -6.735], [-2.238, 3.273, -6.737], [-9.002, 6.213, -4.5], [-11.252, 1.58, -4.5], [-4.501, 6.213, -4.5], [-6.751, 1.58, -4.5], [0.0, 6.213, -4.5], [-2.25, 1.58, -4.5], [-9.002, 4.744, -2.25], [-11.252, 3.273, -2.25], [-4.501, 4.744, -2.25], [-6.751, 3.273, -2.25], [0.0, 4.744, -2.25], [-2.25, 3.273, -2.25], [-9.002, 6.213, 0.0], [-11.252, 1.58, 0.0], [-4.501, 6.213, 0.0], [-6.751, 1.58, 0.0], [0.0, 6.213, 0.0], [-2.25, 1.58, 0.0], [-9.002, 4.744, 2.25], [-11.252, 3.273, 2.25], [-4.501, 4.744, 2.25], [-6.751, 3.273, 2.25], [0.0, 4.744, 2.25], [-2.25, 3.273, 2.25], [-9.002, 6.213, 4.5], [-11.252, 1.58, 4.5], [-4.501, 6.213, 4.5], [-6.751, 1.58, 4.5], [0.0, 6.213, 4.5], [-2.25, 1.58, 4.5], [-9.014, 4.73, 6.745], [-11.256, 3.234, 6.78], [-4.532, 4.701, 6.702], [-6.794, 3.212, 6.792], [0.028, 4.764, 6.767], [-2.219, 3.316, 6.702], [-4.508, 0.022, 8.787], [-2.2, 1.571, 8.905], [-9.097, 6.13, 9.018], [-13.456, 6.191, 9.054], [-11.255, 1.599, 9.09], [-6.829, 1.576, 9.102], [-6.859, 3.628, 11.012], [-4.467, 4.847, 11.004], [-2.23, 3.354, 11.064], [-13.401, 4.639, 11.267], [-9.096, 4.912, 11.352], [-11.092, 3.211, 11.389], [-4.442, 0.005, 13.193], [-2.152, 1.548, 13.205], [-0.45, 5.485, 13.734], [-10.498, 1.408, 13.895], [-6.635, 3.798, 14.035], [-2.906, 4.693, 15.094], [-6.304, 1.428, 15.095], [-9.67, 4.733, 15.149], [-12.881, 1.698, 15.18], [-1.719, 2.556, 15.776], [-8.614, 2.505, 15.787], [-5.24, 5.57, 15.787], [-11.872, 5.746, 15.812], [-7.758, 0.108, 16.423], [-0.901, 0.184, 16.463], [-4.256, 3.272, 16.473], [-11.086, 3.37, 16.493], [-3.448, 0.908, 16.902], [-0.078, 4.135, 16.982], [-10.23, 0.935, 17.058], [-6.872, 4.073, 17.05], [-5.975, 1.692, 17.648], [-2.592, 4.893, 17.679], [-12.713, 1.757, 17.709], [-9.336, 4.876, 17.712], [-8.484, 2.503, 18.319], [-11.861, 5.695, 18.329], [-1.722, 2.525, 18.324], [-5.099, 5.671, 18.316], [-7.653, 0.111, 18.991], [-4.282, 3.273, 18.997], [-0.906, 0.125, 19.018], [-11.026, 3.288, 19.022], [-3.41, 0.912, 19.609], [-0.031, 4.086, 19.634], [-10.162, 0.917, 19.643], [-6.78, 4.065, 19.632], [-9.285, 4.876, 20.283], [-5.906, 1.701, 20.264], [-2.53, 4.868, 20.282], [-12.667, 1.719, 20.301], [-5.088, 5.641, 20.922], [-1.705, 2.481, 20.947], [-11.845, 5.655, 20.953], [-8.457, 2.478, 20.923], [-0.841, 0.111, 21.581], [-10.962, 3.282, 21.578], [-7.585, 0.115, 21.565], [-4.216, 3.274, 21.571], [-6.709, 4.07, 22.189], [-3.341, 0.897, 22.178], [0.04, 4.072, 22.19], [-10.102, 0.913, 22.197]]}, "structure_relaxed_in_r2scan": {"lattice_angstrom": [[0.0, 6.324, 0.0], [-13.502, 0.0, 0.0], [1.606, 1.162, 40.975]], "species": ["Si", "Si", "Si", "Si", "Mo", "Mo", "Mo", "Mo", "Si", "Si", "Si", "Si", "Si", "Si", "Si", "Si", "Mo", "Mo", "Mo", "Mo", "Si", "Si", "Si", "Cd", "Te", "Te", "Te", "Cd", "Se", "Se", "Cd", "Cd", "Cd", "Se", "Te", "Te", "Te", "Cd", "Cd", "Cd", "Se", "Cd", "Se", "Cd", "Se", "Cd", "Cd", "Te", "Cd", "Te", "Cd", "Te", "Se", "Cd", "Se", "Cd", "Se", "Cd", "Cd", "Te", "Cd", "Te", "Cd", "Te", "Se", "Cd", "Se", "Cd", "Se", "Cd", "Cd", "Te", "Cd", "Te", "Cd", "Te", "Se", "Cd", "Se", "Cd", "Se", "Cd", "Cd", "Te", "Cd", "Cd", "Te", "Te", "Cd", "Se", "Cd", "Se", "Se", "Cd", "Cd", "Te", "Cd", "Te", "Te", "Si", "Si", "Si", "Si", "Mo", "Mo", "Mo", "Mo", "Si", "Si", "Si", "Si", "Si", "Si", "Si", "Si", "Mo", "Mo", "Mo", "Mo", "Si", "Si", "Si", "Si", "Si", "Si", "Si", "Si", "Mo", "Mo", "Mo", "Mo", "Si", "Si", "Si", "Si", "Si", "Si", "Si", "Si", "Mo", "Mo", "Mo", "Mo", "Si", "Si", "Si", "Si"], "cartesian_positions_angstrom": [[-10.922, 3.707, -18.1], [-7.534, 0.536, -18.092], [-0.808, 0.546, -18.048], [-4.144, 3.699, -18.051], [-3.289, 1.317, -17.508], [-10.038, 1.313, -17.464], [-13.452, 4.499, -17.448], [-6.696, 4.485, -17.449], [-12.596, 2.162, -16.769], [-5.76, 2.082, -16.777], [-9.194, 5.289, -16.752], [-2.377, 5.32, -16.518], [-1.664, 2.854, -16.294], [-11.687, 6.056, -16.291], [-8.386, 2.922, -16.254], [-4.938, 6.021, -16.291], [-10.907, 3.69, -15.626], [-7.524, 0.555, -15.594], [-4.197, 3.679, -15.549], [-0.632, 0.598, -15.521], [-6.435, 4.734, -14.898], [-9.78, 1.532, -14.908], [-13.006, 4.831, -14.797], [-9.235, 5.231, -13.768], [-2.495, 2.015, -13.757], [-6.192, 2.309, -13.787], [-12.092, 1.802, -13.715], [-3.709, 5.674, -13.582], [-0.019, 4.974, -11.312], [-9.081, 4.622, -11.178], [-2.083, 3.358, -11.188], [-11.486, 3.36, -11.153], [-6.67, 3.448, -11.155], [-4.382, 4.82, -11.098], [-6.746, 1.576, -9.055], [-2.183, 1.608, -8.996], [-11.282, 1.554, -9.019], [-0.006, 6.119, -8.956], [-9.018, 6.227, -9.019], [-4.44, -0.034, -8.885], [-8.998, 4.756, -6.761], [-11.225, 3.254, -6.772], [-4.512, 4.728, -6.718], [-6.772, 3.257, -6.775], [0.018, 4.712, -6.698], [-2.248, 3.283, -6.746], [-9.002, 6.213, -4.5], [-11.252, 1.58, -4.5], [-4.501, 6.213, -4.5], [-6.751, 1.58, -4.5], [0.0, 6.213, -4.5], [-2.25, 1.58, -4.5], [-9.002, 4.744, -2.25], [-11.252, 3.273, -2.25], [-4.501, 4.744, -2.25], [-6.751, 3.273, -2.25], [0.0, 4.744, -2.25], [-2.25, 3.273, -2.25], [-9.002, 6.213, 0.0], [-11.252, 1.58, 0.0], [-4.501, 6.213, 0.0], [-6.751, 1.58, 0.0], [0.0, 6.213, 0.0], [-2.25, 1.58, 0.0], [-9.002, 4.744, 2.25], [-11.252, 3.273, 2.25], [-4.501, 4.744, 2.25], [-6.751, 3.273, 2.25], [0.0, 4.744, 2.25], [-2.25, 3.273, 2.25], [-9.002, 6.213, 4.5], [-11.252, 1.58, 4.5], [-4.501, 6.213, 4.5], [-6.751, 1.58, 4.5], [0.0, 6.213, 4.5], [-2.25, 1.58, 4.5], [-9.014, 4.722, 6.74], [-11.264, 3.243, 6.78], [-4.537, 4.694, 6.691], [-6.796, 3.214, 6.794], [0.027, 4.764, 6.76], [-2.218, 3.327, 6.701], [-4.512, -0.012, 8.792], [-2.225, 1.566, 8.885], [-9.078, 6.11, 9.019], [-13.493, 6.182, 9.059], [-11.258, 1.559, 9.057], [-6.825, 1.57, 9.104], [-6.86, 3.616, 11.026], [-4.473, 4.844, 11.015], [-2.276, 3.306, 11.083], [-13.448, 4.599, 11.222], [-9.103, 4.905, 11.364], [-11.135, 3.249, 11.294], [-4.371, 0.057, 13.215], [-1.973, 1.458, 13.182], [-0.299, 5.165, 13.83], [-10.56, 1.39, 13.934], [-6.562, 3.719, 14.019], [-2.935, 4.663, 15.085], [-6.235, 1.44, 15.12], [-9.763, 4.643, 15.14], [-12.893, 1.689, 15.18], [-1.668, 2.603, 15.757], [-8.559, 2.531, 15.799], [-5.196, 5.601, 15.801], [-11.848, 5.771, 15.842], [-7.706, 0.156, 16.434], [-0.881, 0.223, 16.474], [-4.256, 3.295, 16.487], [-11.107, 3.37, 16.535], [-3.436, 0.909, 16.869], [-0.096, 4.157, 16.973], [-10.195, 0.946, 17.037], [-6.866, 4.098, 17.019], [-5.973, 1.731, 17.644], [-2.578, 4.905, 17.673], [-12.712, 1.773, 17.714], [-9.331, 4.911, 17.692], [-8.487, 2.534, 18.321], [-11.851, 5.708, 18.349], [-1.726, 2.544, 18.323], [-5.095, 5.686, 18.315], [-7.65, 0.14, 18.987], [-4.269, 3.304, 18.995], [-0.907, 0.153, 19.024], [-11.025, 3.315, 19.035], [-3.425, 0.939, 19.594], [-0.04, 4.104, 19.632], [-10.164, 0.942, 19.638], [-6.791, 4.093, 19.623], [-9.304, 4.896, 20.274], [-5.92, 1.731, 20.265], [-2.546, 4.892, 20.272], [-12.677, 1.741, 20.307], [-5.113, 5.658, 20.932], [-1.731, 2.51, 20.963], [-11.87, 5.676, 20.968], [-8.484, 2.499, 20.932], [-0.866, 0.126, 21.577], [-10.98, 3.302, 21.575], [-7.617, 0.133, 21.554], [-4.256, 3.291, 21.56], [-6.754, 4.088, 22.197], [-3.377, 0.916, 22.175], [-0.008, 4.1, 22.203], [-10.146, 0.935, 22.204]]}}, {"contact_face": "(101)", "contact_strains_percent": [6.5, -1.2], "area_angstrom2": 56.9, "formula": "Cd21Mo20Se13Si38Te14", "electron_barrier_eV": -0.06, "hole_barrier_eV": 1.16, "interface_energy_J_per_m2": 1.47, "rough_electron_barriers_at_the_semiconductors_upper_and_lower_faces_from_the_field_in_its_middle_eV": [0.12, -0.25], "k_mesh": [4, 4, 1], "largest_force_eV_per_angstrom": 0.053, "relaxation_settled": true, "thickest_mixed_layer_angstrom": 0.0, "contact_atoms": 58, "contact_atoms_over_3.6_angstrom_from_the_semiconductors": 37, "structure_from_the_learned_potential": {"lattice_angstrom": [[0.0, 6.324, 0.0], [-9.002, 0.0, 0.0], [0.524, -2.71, 42.507]], "species": ["Si", "Si", "Si", "Si", "Si", "Si", "Si", "Si", "Mo", "Mo", "Mo", "Mo", "Si", "Si", "Si", "Si", "Se", "Se", "Se", "Te", "Te", "Te", "Cd", "Cd", "Se", "Cd", "Se", "Cd", "Cd", "Te", "Cd", "Te", "Se", "Cd", "Se", "Cd", "Cd", "Te", "Cd", "Te", "Se", "Cd", "Se", "Cd", "Cd", "Te", "Cd", "Te", "Se", "Cd", "Se", "Cd", "Cd", "Cd", "Te", "Te", "Se", "Cd", "Se", "Cd", "Cd", "Te", "Te", "Te", "Si", "Si", "Mo", "Mo", "Mo", "Mo", "Si", "Si", "Si", "Si", "Si", "Si", "Si", "Si", "Mo", "Mo", "Mo", "Mo", "Si", "Si", "Si", "Si", "Si", "Si", "Si", "Si", "Mo", "Mo", "Mo", "Mo", "Si", "Si", "Si", "Si", "Si", "Si", "Si", "Si", "Mo", "Mo", "Mo", "Mo"], "cartesian_positions_angstrom": [[-6.2, 2.553, -16.907], [-1.693, 0.962, -16.893], [-1.705, 4.147, -16.89], [-6.207, 5.739, -16.855], [-3.661, 2.571, -16.021], [-8.235, 4.177, -15.968], [-3.657, 5.714, -15.916], [-8.263, 0.888, -15.876], [-1.108, 5.699, -15.004], [-1.158, 2.567, -14.976], [-5.541, 4.098, -14.921], [-5.454, 1.062, -14.915], [-7.423, 2.481, -14.261], [-2.94, 1.04, -14.108], [-3.008, 4.002, -14.035], [-8.096, 5.005, -13.642], [-6.059, 5.797, -12.958], [-4.793, 2.627, -12.856], [-2.387, 5.709, -12.534], [0.05, 2.862, -12.33], [-2.26, 1.676, -9.266], [-6.74, 1.683, -9.24], [-4.502, 0.34, -8.345], [0.002, 0.368, -8.346], [-4.5, 4.662, -6.681], [-6.757, 3.175, -6.858], [-0.007, 4.675, -6.69], [-2.25, 3.163, -6.875], [-4.501, 6.213, -4.5], [-6.751, 1.58, -4.5], [0.0, 6.213, -4.5], [-2.25, 1.58, -4.5], [-4.501, 4.744, -2.25], [-6.751, 3.273, -2.25], [0.0, 4.744, -2.25], [-2.25, 3.273, -2.25], [-4.501, 6.213, 0.0], [-6.751, 1.58, 0.0], [0.0, 6.213, 0.0], [-2.25, 1.58, 0.0], [-4.501, 4.744, 2.25], [-6.751, 3.273, 2.25], [0.0, 4.744, 2.25], [-2.25, 3.273, 2.25], [-4.501, 6.213, 4.5], [-6.751, 1.58, 4.5], [0.0, 6.213, 4.5], [-2.25, 1.58, 4.5], [-4.498, 4.717, 6.724], [-6.75, 3.241, 6.782], [-0.014, 4.699, 6.701], [-2.259, 3.214, 6.786], [-4.471, 6.256, 8.896], [-0.067, 6.161, 8.912], [-6.781, 1.519, 9.027], [-2.254, 1.628, 9.113], [-4.528, 4.613, 11.048], [-6.918, 3.319, 11.138], [-8.913, 4.943, 11.227], [-2.024, 3.415, 11.374], [-5.232, 5.906, 13.155], [-1.092, 1.249, 13.166], [-7.102, 3.013, 14.354], [-2.695, 4.553, 14.432], [-7.054, 6.166, 15.028], [-2.706, 1.431, 15.041], [-8.93, 1.436, 15.826], [-8.846, 4.598, 15.892], [-4.446, 6.162, 15.905], [-4.396, 3.008, 15.931], [-1.786, 6.151, 16.765], [-6.309, 1.434, 16.795], [-1.83, 3.027, 16.788], [-6.341, 4.588, 16.82], [-8.308, 3.022, 17.728], [-8.312, 6.178, 17.746], [-3.802, 4.586, 17.762], [-3.815, 1.431, 17.786], [-1.199, 4.594, 18.746], [-5.687, 6.177, 18.787], [-1.166, 1.426, 18.756], [-5.707, 3.006, 18.766], [-7.58, 4.591, 19.724], [-3.078, 6.171, 19.719], [-7.585, 1.431, 19.715], [-3.07, 3.01, 19.724], [-5.088, 4.59, 20.71], [-0.588, 6.175, 20.703], [-5.089, 1.434, 20.715], [-0.585, 3.01, 20.7], [-2.481, 4.591, 21.695], [-6.988, 6.172, 21.698], [-2.486, 1.429, 21.696], [-6.982, 3.01, 21.69], [-8.876, 4.593, 22.663], [-4.38, 6.172, 22.667], [-8.875, 1.422, 22.666], [-4.381, 3.012, 22.667], [-6.387, 4.59, 23.65], [-1.888, 6.175, 23.643], [-6.384, 1.435, 23.651], [-1.891, 3.011, 23.645], [-3.803, 4.589, 24.631], [-8.274, 6.16, 24.642], [-3.806, 1.438, 24.64], [-8.265, 3.008, 24.61]]}, "structure_relaxed_in_r2scan": {"lattice_angstrom": [[0.0, 6.324, 0.0], [-9.002, 0.0, 0.0], [0.578, -2.704, 42.534]], "species": ["Si", "Si", "Si", "Si", "Si", "Si", "Si", "Si", "Mo", "Mo", "Mo", "Mo", "Si", "Si", "Si", "Si", "Se", "Se", "Se", "Te", "Te", "Te", "Cd", "Cd", "Se", "Cd", "Se", "Cd", "Cd", "Te", "Cd", "Te", "Se", "Cd", "Se", "Cd", "Cd", "Te", "Cd", "Te", "Se", "Cd", "Se", "Cd", "Cd", "Te", "Cd", "Te", "Se", "Cd", "Se", "Cd", "Cd", "Cd", "Te", "Te", "Se", "Cd", "Se", "Cd", "Cd", "Te", "Te", "Te", "Si", "Si", "Mo", "Mo", "Mo", "Mo", "Si", "Si", "Si", "Si", "Si", "Si", "Si", "Si", "Mo", "Mo", "Mo", "Mo", "Si", "Si", "Si", "Si", "Si", "Si", "Si", "Si", "Mo", "Mo", "Mo", "Mo", "Si", "Si", "Si", "Si", "Si", "Si", "Si", "Si", "Mo", "Mo", "Mo", "Mo"], "cartesian_positions_angstrom": [[-6.236, 2.541, -16.909], [-1.713, 0.969, -16.888], [-1.727, 4.158, -16.889], [-6.245, 5.734, -16.895], [-3.649, 2.572, -16.033], [-8.217, 4.156, -15.995], [-3.67, 5.707, -15.902], [-8.271, 0.894, -15.9], [-1.119, 5.703, -15.015], [-1.128, 2.583, -15.01], [-5.562, 4.124, -14.924], [-5.467, 1.064, -14.944], [-7.452, 2.468, -14.285], [-2.937, 1.048, -14.135], [-2.99, 4.037, -14.065], [-8.093, 5.01, -13.697], [-6.065, 5.816, -12.984], [-4.749, 2.633, -12.896], [-2.361, 5.724, -12.533], [0.058, 2.866, -12.352], [-2.255, 1.673, -9.241], [-6.73, 1.65, -9.237], [-4.489, 0.317, -8.342], [0.002, 0.346, -8.354], [-4.497, 4.654, -6.664], [-6.751, 3.168, -6.874], [0.005, 4.669, -6.68], [-2.242, 3.176, -6.868], [-4.501, 6.213, -4.5], [-6.751, 1.58, -4.5], [0.0, 6.213, -4.5], [-2.25, 1.58, -4.5], [-4.501, 4.744, -2.25], [-6.751, 3.273, -2.25], [0.0, 4.744, -2.25], [-2.25, 3.273, -2.25], [-4.501, 6.213, 0.0], [-6.751, 1.58, 0.0], [0.0, 6.213, 0.0], [-2.25, 1.58, 0.0], [-4.501, 4.744, 2.25], [-6.751, 3.273, 2.25], [0.0, 4.744, 2.25], [-2.25, 3.273, 2.25], [-4.501, 6.213, 4.5], [-6.751, 1.58, 4.5], [0.0, 6.213, 4.5], [-2.25, 1.58, 4.5], [-4.499, 4.718, 6.714], [-6.744, 3.246, 6.789], [-0.006, 4.692, 6.69], [-2.26, 3.231, 6.782], [-4.463, 6.242, 8.9], [-0.069, 6.153, 8.904], [-6.776, 1.506, 9.02], [-2.246, 1.624, 9.084], [-4.498, 4.596, 11.04], [-6.903, 3.341, 11.112], [-8.9, 4.959, 11.226], [-2.0, 3.404, 11.374], [-5.215, 5.908, 13.159], [-1.156, 1.26, 13.149], [-7.118, 3.043, 14.37], [-2.749, 4.546, 14.447], [-7.095, 6.168, 15.07], [-2.753, 1.43, 15.035], [-8.955, 1.446, 15.806], [-8.873, 4.609, 15.889], [-4.501, 6.171, 15.913], [-4.427, 3.003, 15.939], [-1.815, 6.166, 16.765], [-6.344, 1.449, 16.813], [-1.825, 3.01, 16.798], [-6.359, 4.587, 16.837], [-8.304, 3.016, 17.733], [-8.318, 6.174, 17.754], [-3.783, 4.591, 17.76], [-3.81, 1.435, 17.783], [-1.209, 4.593, 18.764], [-5.691, 6.179, 18.779], [-1.177, 1.43, 18.752], [-5.713, 3.019, 18.778], [-7.587, 4.591, 19.73], [-3.077, 6.171, 19.731], [-7.59, 1.434, 19.726], [-3.071, 3.017, 19.733], [-5.076, 4.598, 20.714], [-0.585, 6.177, 20.704], [-5.081, 1.431, 20.716], [-0.583, 3.012, 20.706], [-2.478, 4.596, 21.711], [-6.976, 6.176, 21.704], [-2.476, 1.432, 21.71], [-6.973, 3.014, 21.699], [-8.864, 4.595, 22.672], [-4.368, 6.174, 22.693], [-8.865, 1.424, 22.679], [-4.367, 3.018, 22.676], [-6.363, 4.593, 23.658], [-1.857, 6.178, 23.654], [-6.365, 1.439, 23.654], [-1.862, 3.012, 23.657], [-3.764, 4.58, 24.658], [-8.258, 6.162, 24.65], [-3.781, 1.449, 24.663], [-8.234, 3.008, 24.62]]}}], "notes_on_the_results": {"notes": ["in cells 1 and 3 the two interfaces together are rich in the semiconductor's anions, as the search could choose among a face's endings and add atoms; a real contact with fewer to draw on could have another barrier", "at electron barriers under 0.14 eV the Fermi level is inside r²SCAN's own conduction band, whose electrons may hold the barrier up", "the search could add or remove atoms at the chemical potentials given, as if from a reservoir, and the interface energy includes what that gained; had the two crystals been their only source, with pure elements left over or the alloy's proportions shifted, the same cells would give 2.11 J/m², or less if those elements reacted in turn"]}, "run_times": ["structure search with the learned potential PET-MAD, 5 runs (106 to 155 atoms): 546 to 828 s each on 16 vCPUs (AMD EPYC).", "r²SCAN relaxation in our DFT code, 3 runs (106 to 155 atoms): 189 to 456 s each on 16 vCPUs (AMD EPYC, Intel Xeon).", "r²SCAN single point in our DFT code (155 atoms): 590 s on 16 vCPUs (AMD EPYC).", "r²SCAN single point in our DFT code, 2 runs (106 to 147 atoms): 158 to 170 s each on 16 vCPUs (AMD EPYC)."]}